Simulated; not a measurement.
{"title": "The resistivity that TaSi2's own point defects add", "method": "Plane-wave PAW DFT, at 570 eV with a Fermi–Dirac smearing of 0.1 eV. In a small cell of 72 sites, r²SCAN relaxed each defect from one or more shaken starts with no symmetry, and the lowest end was searched for lower electronic and magnetic states in each functional but LAK, which is run without spin, and only where r²SCAN finds no moment. A moment that gains under 0.01 eV is dropped. That form, and up to two within 0.2 eV of it, were then relaxed with their symmetry held in a large cell of 243 sites at the crystal's own lattice, which chose between them. The resistivity is that of a lone defect in the infinite metal, to all orders in the large cell's self-consistent potential (on 3×3×3 k-points), and is averaged over its equivalent sites and orientations. One at.% is one defect for each 100 of the crystal's atoms. For each self-interstitial (Si and Ta), one further start was the lowest form of our separate search, in which a learned potential proposed forms and DFT relaxed them. Its end was ranked in the large cell too, and is taken if it's lower by about 0.02 eV or more. PBEsol, RPBE and LAK take the same structure, scaled to their own volume of the crystal. It's the cold, dilute limit, with no phonons, clusters or Kondo effect, and with no spin–orbit coupling unless that is named.", "our tests": "In our r²SCAN tests on about ten symmetric defects in six good metals, a denser mesh or a smearing of 0.04 eV changed the resistivity by at most 2%, and a cell of half the size by at most 4% (or 5% for one very weak scatterer). On 28 impurities' places, about twice as many fresh starts of the same kinds found nothing lower by more than about 0.01 eV, but other kinds of start often did. The functionals' spread is no bound on the error.", "lab check": "This method passed its lab check on elemental metals. The main method differed from the measured residual resistivities of 67 solutes and vacancies, in 12 elemental metals, by 30% on average, where our limit for passing is 35%. The 6 vacancies were off by a factor of 1.6 on average (5 too high), and the 12 solutes in cobalt by a factor of 1.6 on average (11 too low). The worst was a magnetic solute, too low by a factor of 4.9 in r²SCAN, but within a quarter in three other functionals. The main method differed from 6 less certain values, among them Ru's only two, by a factor of 2.3 on average. We found no measurement for Rh, Ir or a compound.", "host": {"formula": "TaSi2", "structure": "C40", "space group": "P6_222 (180)", "a, b and c in r²SCAN, Å": [4.776, 4.776, 6.56]}, "defects": [{"defect": "Ta between the sites, with one or more host atoms displaced", "the added resistivity in the dilute limit, in µΩ·cm per at.%, as a mean over directions": {"r²SCAN": 72.8, "PBEsol": 73.2, "RPBE": 72.1, "LAK": 70.2}, "the methods' range, as % of their mean": 4, "that resistivity along each axis, in r²SCAN": {"a": 81.4, "c": 55.7}, "that resistivity from the small cell, in r²SCAN": {"relaxed": 72.3, "relaxed, with spin–orbit coupling": 73.1}, "the relaxed defect, in r²SCAN": {"nearest atoms' distances from it, Å (and those of their sites in the perfect crystal)": ["2 Si at 2.38 (1.28)", "2 Ta at 2.59 (2.34)", "2 Si at 2.71 (2.72)", "2 Si at 2.72 (2.69)"], "largest move of a host atom, Å": 1.16, "swelling of the crystal at a fixed number of sites, Å³, from the stress": 24.4, "Bader charge, e": 0.45, "host atoms' median Bader charges, e": {"Ta": 0.94, "Si": -0.47}}, "search": {"starts": 5, "of which ended in this form": 1, "next lowest ends, in r²SCAN": [{"eV higher, in the large cell": 0.42, "nearest atoms": {"Si": 4, "Ta": 3}, "shortest distance, Å": 2.41}, {"eV higher, in the large cell": 0.43, "nearest atoms": {"Si": 6, "Ta": 2}, "shortest distance, Å": 2.29}]}, "doubts": ["Some of these results are doubtful; see the notes after them."], "notes_on_the_results": {"doubts": ["A host atom has moved 1.16 Å from its site, so the method is less reliable for it.", "Its r²SCAN energy of formation is about 0.3 eV lower than in the small cell, and so may not have converged."]}}, {"defect": "Si between the sites", "the added resistivity in the dilute limit, in µΩ·cm per at.%, as a mean over directions": {"r²SCAN": 50.0, "PBEsol": 50.3, "RPBE": 50.2, "LAK": 49.2}, "the methods' range, as % of their mean": 2, "that resistivity along each axis, in r²SCAN": {"a": 59.9, "c": 30.4}, "that resistivity from the small cell, in r²SCAN": {"relaxed": 51.1, "relaxed, with spin–orbit coupling": 55.0}, "the relaxed defect, in r²SCAN": {"nearest atoms' distances from it, Å (and those of their sites in the perfect crystal)": ["4 Si at 2.22 (1.71)", "4 Ta at 2.65 (2.63)"], "largest move of a host atom, Å": 0.58, "swelling of the crystal at a fixed number of sites, Å³, from the stress": 18.3}, "search": {"starts": 8, "of which ended in this form": 3, "next lowest ends, in r²SCAN": [{"eV higher, in the small cell": 0.35, "nearest atoms": {"Si": 4, "Ta": 4}, "shortest distance, Å": 2.21}]}}, {"defect": "a vacancy on the Ta site", "the added resistivity in the dilute limit, in µΩ·cm per at.%, as a mean over directions": {"r²SCAN": 68.9, "PBEsol": 68.2, "RPBE": 67.2, "LAK": 66.4}, "the methods' range, as % of their mean": 4, "that resistivity along each axis, in r²SCAN": {"a": 86.3, "c": 34.1}, "that resistivity from the small cell, in r²SCAN": {"relaxed": 70.3, "with the host's atoms left on their sites": 80.9, "relaxed, with spin–orbit coupling": 69.0}, "the relaxed defect, in r²SCAN": {"nearest atoms' distances from the empty site, Å (and those of their sites in the perfect crystal)": ["4 Si at 2.46 (2.60)", "4 Si at 2.64 (2.72)", "2 Si at 2.79 (2.82)"], "largest move of a host atom, Å": 0.17, "swelling of the crystal at a fixed number of sites, Å³, from the stress": -4.5}, "search": {"starts": 1}}, {"defect": "a vacancy on the Si site", "the added resistivity in the dilute limit, in µΩ·cm per at.%, as a mean over directions": {"r²SCAN": 46.3, "PBEsol": 44.6, "RPBE": 43.6, "LAK": 44.6}, "the methods' range, as % of their mean": 6, "that resistivity along each axis, in r²SCAN": {"a": 53.1, "c": 32.6}, "that resistivity from the small cell, in r²SCAN": {"relaxed": 49.6, "with the host's atoms left on their sites": 60.7, "relaxed, with spin–orbit coupling": 50.0}, "the relaxed defect, in r²SCAN": {"nearest atoms' distances from the empty site, Å (and those of their sites in the perfect crystal)": ["2 Si at 2.45 (2.55)", "1 Si at 2.52 (2.62)", "2 Ta at 2.65 (2.60)", "2 Si at 2.68 (2.83)", "2 Ta at 2.76 (2.72)", "1 Ta at 2.90 (2.82)"], "largest move of a host atom, Å": 0.15, "swelling of the crystal at a fixed number of sites, Å³, from the stress": -1.2}, "search": {"starts": 1}}, {"defect": "Ta on the Si site", "the added resistivity in the dilute limit, in µΩ·cm per at.%, as a mean over directions": {"r²SCAN": 53.3, "PBEsol": 55.2, "RPBE": 54.5, "LAK": 51.2}, "the methods' range, as % of their mean": 7, "that resistivity along each axis, in r²SCAN": {"a": 60.1, "c": 39.8}, "that resistivity from the small cell, in r²SCAN": {"relaxed": 52.8, "with the host's atoms left on their sites": 54.8, "relaxed, with spin–orbit coupling": 55.9}, "the relaxed defect, in r²SCAN": {"nearest atoms' distances from it, Å (and those of their sites in the perfect crystal)": ["2 Si at 2.65 (2.59)", "2 Ta at 2.70 (2.57)", "2 Si at 2.73 (2.76)", "1 Ta at 2.76 (2.69)", "1 Si at 2.77 (2.76)", "2 Ta at 2.82 (2.79)", "2 Si at 3.19 (3.24)", "2 Si at 3.21 (3.24)"], "largest move of a host atom, Å": 0.13, "distance from the site's middle, Å": 0.14, "swelling of the crystal at a fixed number of sites, Å³, from the stress": 8.9, "Bader charge, e": 0.66, "host atoms' median Bader charges, e": {"Ta": 0.94, "Si": -0.47}}, "search": {"starts": 1}}, {"defect": "Si bound to a vacancy on the Ta site", "the added resistivity in the dilute limit, in µΩ·cm per at.%, as a mean over directions": {"r²SCAN": 60.7, "PBEsol": 60.7, "RPBE": 62.4, "LAK": 60.8}, "the methods' range, as % of their mean": 3, "that resistivity along each axis, in r²SCAN": {"a": 75.4, "c": 31.5}, "that resistivity from the small cell, in r²SCAN": {"relaxed": 60.2, "with the host's atoms left on their sites": 57.8, "relaxed, with spin–orbit coupling": 62.5}, "the relaxed defect, in r²SCAN": {"nearest atoms' distances from it, Å (and those of their sites in the perfect crystal)": ["1 Si at 2.38 (2.11)", "2 Si at 2.50 (2.52)", "2 Si at 2.53 (2.46)", "2 Ta at 2.78 (2.84)", "2 Si at 2.79 (2.87)"], "largest move of a host atom, Å": 0.27, "distance from the site's middle, Å": 0.71, "swelling of the crystal at a fixed number of sites, Å³, from the stress": 1.2, "Bader charge, e": -0.11, "host atoms' median Bader charges, e": {"Ta": 0.94, "Si": -0.47}}, "search": {"starts": 1}}], "off its composition": {"about": "The host's chemical potentials are those of dilute vacancies and antisites (and of any self-interstitials that were calculated) at a low temperature. An excess is held by the commonest of them, as long as that has under 2% of its sites at 400 °C. Near that limit, or near a switch, several defects share it. In our tests the given value was then up to 45% off at that limit, and up to severalfold or more at a switch. No second phase is allowed for, so a real compound may not get that far off its composition.", "energies of formation at the exact composition, eV": {"Ta between the sites, with one or more host atoms displaced": {"r²SCAN": 6.97, "PBEsol": 6.9, "RPBE": 6.64}, "Si between the sites": {"r²SCAN": 4.11, "PBEsol": 4.27, "RPBE": 4.04}, "a vacancy on the Ta site": {"r²SCAN": 1.95, "PBEsol": 2.05, "RPBE": 1.74}, "a vacancy on the Si site": {"r²SCAN": 1.95, "PBEsol": 2.05, "RPBE": 1.74}, "Ta on the Si site": {"r²SCAN": 3.32, "PBEsol": 3.14, "RPBE": 3.03}, "Si bound to a vacancy on the Ta site": {"r²SCAN": 3.37, "PBEsol": 3.22, "RPBE": 3.04}}, "the switch for Ta": "As the excess grows another defect takes it over, unless a second phase forms first. In equilibrium at 400 °C, with no vibrations, the fraction of their sites that each has at that switch is about 4e-10 in r²SCAN, 5e-12 in PBEsol and 7e-09 in RPBE.", "an excess of Ta, below the switch": {"is held by": {"r²SCAN": "a vacancy on the Si site", "PBEsol": "a vacancy on the Si site", "RPBE": "a vacancy on the Si site"}, "added resistivity in the dilute limit, µΩ·cm for each at.% more Ta": {"r²SCAN": 139.0, "PBEsol": 134.0, "RPBE": 131.0}}, "an excess of Ta, above the switch": {"is held by": {"r²SCAN": "Ta on the Si site", "PBEsol": "Ta on the Si site", "RPBE": "Ta on the Si site"}, "added resistivity in the dilute limit, µΩ·cm for each at.% more Ta": {"r²SCAN": 53.3, "PBEsol": 55.2, "RPBE": 54.5}}, "an excess of Si": {"is held by": {"r²SCAN": "a vacancy on the Ta site", "PBEsol": "a vacancy on the Ta site", "RPBE": "a vacancy on the Ta site"}, "added resistivity in the dilute limit, µΩ·cm for each at.% more Si": {"r²SCAN": 103.0, "PBEsol": 102.0, "RPBE": 101.0}}}, "series": ["The resistivity of compounds for wiring that are off their composition", "The resistivity of self-interstitials in conductors for wiring", "The resistivity of vacancies in conductors for wiring", "The resistivity of antisites in conductors for wiring"], "structures, in r²SCAN": {"crystal": {"primitive vectors, Å": [[4.7755, 0.0, 0.0], [-2.3878, 4.1357, 0.0], [0.0, 0.0, 6.5604]], "atoms, Å": ["Ta -1.1939 2.0679 1.0934", "Ta 1.1939 2.0679 5.467", "Ta 2.3878 0 3.2802", "Si 2.3878 2.8239 3.2802", "Si -1.2517 3.4798 5.467", "Si 1.2517 3.4798 1.0934", "Si 0 1.3119 3.2802", "Si 3.6394 0.6559 5.467", "Si 1.1361 0.6559 1.0934"], "supercell, in primitive vectors": [[3, 0, 0], [0, 3, 0], [0, 0, 3]]}, "Ta between the sites, with one or more host atoms displaced": {"place in the crystal, Å": [1.754, -13.504, 8.747], "nearest atoms, from there": ["Ta 0 0 0", "Si 1.45 -0.757 1.722", "Si -1.381 0.877 -1.722", "Ta -1.947 1.248 1.174", "Ta 2.055 -1.062 -1.174", "Si 0.581 2.39 1.125", "Si 1.78 1.699 -1.125", "Si -1.78 -1.717 1.121", "Si -0.597 -2.4 -1.121", "Ta -3.002 -0.96 -1.088", "Ta 0.67 -3.08 1.088", "Ta -0.565 3.162 -1.096", "Ta 3.021 1.091 1.096", "Ta -0.534 -0.952 -3.289", "Ta -0.557 -0.939 3.289", "Si -0.532 1.757 3.298", "Si 1.788 0.418 -3.298", "Si -3.288 1.873 -0.959", "Si 3.266 -1.911 0.959", "Si -0.396 1.879 -3.497", "Si 1.825 0.597 3.497", "Si -4.188 -0.19 1.12", "Si 1.929 -3.722 -1.12", "Si -1.773 3.948 1.102", "Si 4.306 0.439 -1.102", "Si 1.904 -2.424 -3.327", "Si -3.051 0.438 3.327"]}, "Si between the sites": {"place in the crystal, Å": [0.0, 0.0, 0.0], "nearest atoms, from there": ["Si 0 0 0", "Si 1.332 1.112 1.39", "Si 1.332 -1.112 -1.39", "Si -1.332 1.112 -1.39", "Si -1.332 -1.112 1.39", "Ta -1.182 2.091 1.119", "Ta 1.182 2.091 -1.119", "Ta 1.182 -2.091 1.119", "Ta -1.182 -2.091 -1.119", "Si -0.059 1.322 3.357", "Si 0.059 1.322 -3.357", "Si 0.059 -1.322 3.357", "Si -0.059 -1.322 -3.357", "Si 3.631 0.657 -1.099", "Si 3.631 -0.657 1.099", "Si -3.631 0.657 1.099", "Si -3.631 -0.657 -1.099", "Si 1.262 3.571 1.074", "Si -1.262 3.571 -1.074", "Si -1.262 -3.571 1.074", "Si 1.262 -3.571 -1.074", "Ta 2.406 -0.024 3.333", "Ta 2.406 0.024 -3.333", "Ta -2.406 0.024 3.333", "Ta -2.406 -0.024 -3.333"]}, "a vacancy on the Ta site": {"place in the crystal, Å": [-1.194, 2.068, 1.093], "nearest atoms, from there": ["Si 1.103 -0.636 2.101", "Si 0.001 1.273 -2.101", "Si -1.103 0.636 2.101", "Si -0.001 -1.273 -2.101", "Si 2.249 -1.374 -0.016", "Si -0.066 2.635 0.016", "Si -2.249 1.374 -0.016", "Si 0.066 -2.635 0.016", "Si 2.418 1.396 0", "Si -2.418 -1.396 0", "Ta 2.401 0.006 -2.214", "Ta 1.206 2.076 2.214", "Ta -1.206 -2.076 2.214", "Ta -2.401 -0.006 -2.214", "Si -1.184 3.379 2.191", "Si 2.334 -2.715 -2.191", "Si -2.334 2.715 -2.191", "Si 1.184 -3.379 2.191", "Si 3.571 0.758 2.18", "Si 2.442 2.714 -2.18", "Si -3.571 -0.758 2.18", "Si -2.442 -2.714 -2.18", "Si -0.072 1.402 4.364", "Si 1.178 -0.763 -4.364", "Si 0.072 -1.402 4.364", "Si -1.178 0.763 -4.364"]}, "a vacancy on the Si site": {"place in the crystal, Å": [2.388, 2.824, 3.28], "nearest atoms, from there": ["Si -1.088 0.618 -2.102", "Si 1.088 0.618 2.102", "Si 0 2.524 0", "Ta -1.213 -0.751 2.23", "Ta 1.213 -0.751 -2.23", "Si -2.268 -1.428 -0.015", "Si 2.268 -1.428 0.015", "Ta -2.428 1.323 -0.001", "Ta 2.428 1.323 0.001", "Ta 0 -2.897 0", "Si -1.112 1.93 2.148", "Si 1.112 1.93 -2.148", "Si 1.203 -2.116 2.164", "Si -1.203 -2.116 -2.164", "Ta -1.192 3.388 -2.185", "Ta 1.192 3.388 2.185", "Ta -3.584 -0.76 -2.189", "Ta 3.584 -0.76 2.189", "Si -3.64 0.654 2.193", "Si -1.261 -3.478 2.192", "Si 1.261 -3.478 -2.192", "Si 3.64 0.654 -2.193", "Si -1.128 0.661 4.377", "Si 1.128 0.661 -4.377", "Ta -1.199 -0.754 -4.383", "Ta 1.199 -0.754 4.383"]}, "Ta on the Si site": {"place in the crystal, Å": [2.388, 2.824, 3.28], "nearest atoms, from there": ["Ta 0 -0.137 0", "Si -1.161 0.665 -2.238", "Si 1.161 0.665 2.238", "Si 0 2.629 0", "Ta -1.241 -0.768 2.309", "Ta 1.241 -0.768 -2.309", "Ta -2.413 1.328 -0.034", "Ta 2.413 1.328 0.034", "Si -2.367 -1.498 0.024", "Si 2.367 -1.498 -0.024", "Ta 0 -2.897 0", "Si -1.127 1.943 2.171", "Si 1.127 1.943 -2.171", "Si 1.218 -2.118 2.186", "Si -1.218 -2.118 -2.186", "Ta -1.189 3.391 -2.198", "Ta 1.189 3.391 2.198", "Ta -3.596 -0.762 -2.195", "Ta 3.596 -0.762 2.195", "Si -3.636 0.651 2.197", "Si 3.636 0.651 -2.197", "Si -1.266 -3.481 2.214", "Si 1.266 -3.481 -2.214", "Si -1.122 0.679 4.415", "Si 1.122 0.679 -4.415", "Ta -1.191 -0.759 -4.408", "Ta 1.191 -0.759 4.408"]}, "Si bound to a vacancy on the Ta site": {"place in the crystal, Å": [-1.194, 2.068, 1.093], "nearest atoms, from there": ["Si 0.619 0.357 0", "Si -1.153 0.615 2.137", "Si -0.044 -1.306 -2.137", "Si 1.126 -0.752 2.181", "Si -0.089 1.351 -2.181", "Si -2.313 1.353 -0.027", "Si 0.015 -2.679 0.027", "Si 2.41 -1.437 -0.02", "Si -0.04 2.805 0.02", "Si -2.44 -1.409 0", "Si 2.679 1.547 0", "Ta 2.362 0.046 -2.149", "Ta 1.221 2.023 2.149", "Ta -1.211 -2.085 2.232", "Ta -2.411 -0.007 -2.232", "Si -1.176 3.349 2.196", "Si 2.312 -2.693 -2.196", "Si -2.348 2.724 -2.197", "Si 1.185 -3.395 2.197", "Si -3.584 -0.772 2.191", "Si -2.461 -2.718 -2.191", "Si 3.625 0.742 2.205", "Si 2.455 2.768 -2.205", "Si -0.062 1.401 4.357", "Si 1.182 -0.754 -4.357", "Si 0.048 -1.423 4.401", "Si -1.208 0.753 -4.401"]}}, "run_times": ["r²SCAN relaxation of the perfect crystal (9 atoms): 12 s on 8 vCPUs (AMD EPYC).", "r²SCAN relaxations from several starts, without symmetry, in the DFT code, 8 runs (71 to 73 atoms): 386 to 1,218 s each on 16 vCPUs (AMD EPYC, Intel Xeon).", "r²SCAN relaxation, in which at least one calculation stopped for want of memory, 6 runs: 195 to 460 s each on 16 vCPUs (AMD EPYC).", "r²SCAN relaxation, 5 runs (242 to 244 atoms): 22 to 49 s each on one H200.", "r²SCAN relaxation (244 atoms): 36 s on one H100.", "r²SCAN search for lower electronic states in the DFT code, 6 runs (71 to 73 atoms): 313 to 523 s each on 16 vCPUs (AMD EPYC).", "PBEsol stresses of the perfect crystal, for its volume, in the DFT code (9 atoms): 28 s on 8 vCPUs (AMD EPYC).", "PBEsol search for lower electronic states in the DFT code, 6 runs (71 to 73 atoms): 173 to 378 s each on 16 vCPUs (AMD EPYC, Intel Xeon).", "RPBE stresses of the perfect crystal, for its volume, in the DFT code (9 atoms): 27 s on 8 vCPUs (AMD EPYC).", "RPBE search for lower electronic states in the DFT code, 6 runs (71 to 73 atoms): 133 to 269 s each on 16 vCPUs (AMD EPYC, Intel Xeon).", "r²SCAN residual resistivity in the DFT code, 16 runs (71 to 244 atoms): 100 to 682 s each on 16 vCPUs (AMD EPYC).", "PBEsol residual resistivity in the DFT code, 6 runs (242 to 244 atoms): 372 to 550 s each on 16 vCPUs (AMD EPYC).", "RPBE residual resistivity in the DFT code, 5 runs (242 to 244 atoms): 379 to 599 s each on 16 vCPUs (AMD EPYC).", "LAK stresses of the perfect crystal, for its volume, in the DFT code (9 atoms): 35 s on 8 vCPUs (AMD EPYC).", "LAK residual resistivity in the DFT code, in which at least one calculation stopped for want of memory, 4 runs: 202 to 378 s each on 16 vCPUs (AMD EPYC, Intel Xeon).", "LAK residual resistivity in the DFT code (244 atoms): 34 s on one H100.", "r²SCAN+SOC residual resistivity in the DFT code, in which at least one calculation stopped for want of memory, 4 runs: 68 to 244 s each on 16 vCPUs (AMD EPYC, Intel Xeon).", "r²SCAN+SOC residual resistivity in the DFT code (73 atoms): 43 s on one H100.", "r²SCAN single point on the perfect supercell in the DFT code, 2 runs (72 to 243 atoms): 21 to 67 s each on 16 vCPUs (AMD EPYC).", "PBEsol single point on the perfect supercell in the DFT code (243 atoms): 89 s on 16 vCPUs (AMD EPYC).", "RPBE single point on the perfect supercell in the DFT code (243 atoms): 66 s on 16 vCPUs (AMD EPYC).", "r²SCAN stresses of the perfect crystal, for its volume, in the DFT code (9 atoms): 31 s on 8 vCPUs (AMD EPYC).", "r²SCAN relaxation, 2 runs (242 to 244 atoms): 364 to 472 s each on 16 vCPUs (AMD EPYC).", "LAK residual resistivity in the DFT code, 2 runs (242 to 244 atoms): 536 to 673 s each on 16 vCPUs (AMD EPYC).", "r²SCAN+SOC residual resistivity in the DFT code, 2 runs (71 to 73 atoms): 607 to 893 s each on 16 vCPUs (AMD EPYC, Intel Xeon).", "LAK residual resistivity in the DFT code, 3 runs (242 to 243 atoms): 34 to 43 s each on one H200.", "r²SCAN+SOC residual resistivity in the DFT code, 3 runs (71 to 72 atoms): 40 to 46 s each on one H200.", "RPBE residual resistivity in the DFT code, in which at least one calculation stopped for want of memory: 285 s on 16 vCPUs (AMD EPYC).", "RPBE residual resistivity in the DFT code (243 atoms): 35 s on one H200."]}